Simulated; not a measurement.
{"formula": "C18H10F12I2N2", "space_group": "P-1", "property": "effective masses", "method": {"name": "r²SCAN+rVV10 without spin–orbit coupling or phonons, as the bare bands' conductivity masses, averaged over each edge's carriers at 300 K", "program": "The DFT code and BoltzTraP2 26.3.1"}, "notes": ["A carrier's mass is the harmonic mean over directions.", "The distance to the next band is the least at one k-point, among the states within 0.1 eV of the edge.", "A density-of-states mass gives the effective density of states at 300 K, and can lie under the conductivity mass where a band isn't parabolic.", "Values are capped at 50 mₑ. A heavier mass is only rough, and the interpolation's noise can make it far too light.", "Coordinates of k are in the reciprocal axes of the conventional cell.", "The remaining notes are on the crystal's structure and ground state.", "In a crystal of molecules, the gap in r²SCAN+rVV10 was typically 35 to 45% narrower than by G₀W₀ in our tests."], "structure": {"cell": {"a": 5.016, "b": 8.585, "c": 11.926, "alpha": 90.11, "beta": 96.96, "gamma": 90.35}, "sites": [["C", "2i", 0.0006, 0.1931, 0.2019], ["C", "2i", 0.0642, 0.2536, 0.9835], ["C", "2i", 0.1239, 0.6705, 0.9605], ["C", "2i", 0.19, 0.1093, 0.1523], ["C", "2i", 0.2274, 0.1395, 0.0398], ["C", "2i", 0.3628, 0.6734, 0.3573], ["C", "2i", 0.4122, 0.9271, 0.481], ["C", "2i", 0.4212, 0.0591, 0.9796], ["C", "2i", 0.449, 0.1949, 0.5901], ["H", "2i", -0.0271, 0.1746, 0.2897], ["H", "2i", 0.0835, 0.2825, 0.8965], ["H", "2i", 0.2542, 0.583, 0.0035], ["H", "2i", 0.3086, 0.0234, 0.2018], ["H", "2i", 0.4335, 0.1012, 0.8945], ["N", "2i", 0.1551, 0.6987, 0.8529], ["I", "2i", 0.4254, 0.4963, 0.7368], ["F", "2i", 0.1657, 0.7406, 0.2859], ["F", "2i", 0.1859, 0.978, 0.4196], ["F", "2i", 0.2479, 0.6022, 0.4397], ["F", "2i", 0.2452, 0.2586, 0.5224], ["F", "2i", 0.3471, 0.8537, 0.5736], ["F", "2i", 0.3492, 0.12, 0.676]], "relaxed_in": "r²SCAN+rVV10", "starting_structure": "a measured one from the Crystallography Open Database"}, "values": {"electron_mass_mₑ": 5.0, "electron_masses_by_direction_mₑ": {"at 14° from [1−10]": 2.0, "at 16° from [110]": 9.8, "normal to the ab plane": "over 50"}, "electron_density_of_states_mass_mₑ": 6.3, "effective_density_of_conduction_states_at_300_K_per_cm3": 4e+20, "conduction_bottom_at": "zone-boundary point k = (−0.5, 0.5, 0.5)", "distance_to_the_next_conduction_band_eV": 1.15, "hole_mass_mₑ": 22, "hole_masses_by_direction_mₑ": {"along a": 7.7, "at 6° from the normal to the ac plane": "over 50", "at 6° from the normal to the ab plane": "over 50"}, "hole_density_of_states_mass_mₑ": 12, "effective_density_of_valence_states_at_300_K_per_cm3": 1.1e+21, "valence_top_at": "zone-boundary point k = (−0.5, 0.5, 0.5)", "distance_to_the_next_valence_band_eV": 0.3}, "ground_state": {"method": "r²SCAN+rVV10", "program": "dft", "energy_above_hull_meV_per_atom": 317, "magnetic_order": "none"}, "notes_on_the_results": {"notes": ["Electrons, whose edge lies at the zone-boundary point k = (−0.5, 0.5, 0.5): 2.02 mₑ at 14° from [1−10], 9.79 at 16° from [110] and 2500 normal to the ab plane, with a harmonic mean of 5.02. Their density-of-states mass, with all bands and valleys, is 6.35 mₑ. At the edge's own wavevector, the next band lies 1.43 eV higher. Among the states within 0.1 eV of the edge, that vertical distance falls to about 1.15 eV.", "Holes, whose edge lies at the zone-boundary point k = (−0.5, 0.5, 0.5): 7.69 mₑ along a, 210 at 6° from the normal to the ac plane and 1500 at 6° from the normal to the ab plane, with a harmonic mean of 22.2. Their density-of-states mass, with all bands and valleys, is 12.5 mₑ. At the edge's own wavevector, the next band lies 0.41 eV lower. Among the states within 0.1 eV of the edge, that vertical distance falls to about 0.30 eV.", "The remaining notes are on the crystal's structure and ground state.", "Its volume ends 9% smaller than in the measured structure from which it began. The calculation leaves out thermal and zero-point expansion."], "on_the_method": {"known_error": "We have no test on crystals of molecules or on bands as narrow as its electrons' and holes', whose masses depend strongly on the functional, and whose real carriers often hop as small polarons."}}, "run_times": {"this_property": ["r²SCAN+rVV10 single point with band energies, 5 runs (44 atoms, 20 k-points): from 14 s (bands at 1 k-point) to 1.9 min (bands at 320 k-points) on 16 vCPUs (Intel Xeon), summing to 4.3 min.", "BoltzTraP2, band interpolation and Boltzmann transport (44 atoms, 5 bands, 326 irreducible k-points): 3 s on 4 vCPUs (Intel Xeon).", "Together these used 70 vCPU-minutes."]}}